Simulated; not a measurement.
{"title": "Zn (adatom) + Ga (top layer) → Zn (top layer) + Ga (adatom), on GaAs(110), with its path", "sort": "an adatom's exchange into the top layer", "process": "epitaxy on GaAs from the vapour, or its doping, pretreatment or contamination", "equation": "Zn (adatom) + Ga (top layer) → Zn (top layer) + Ga (adatom)", "surface": "GaAs(110): unreconstructed, and the face of cleavage rather than the usual one of growth. It is clean. Before the step it holds one adatom, in the lowest place that was found outside the top layer. The displaced atom ends wherever the lowest path that was found leaves it, which needn't be its own lowest place.", "series": [{"series": "an adatom's exchange into the top layer, as the dopant changes (its sublattice: cation sites; crystal: GaAs; face: (110); cover: none)", "what_changes": "the dopant", "here": "Zn"}, {"series": "an adatom's exchange into the top layer, as the crystal changes (dopant: Zn; its sublattice: cation sites; face: (110); cover: none)", "what_changes": "the crystal", "here": "GaAs"}], "method": {"slab": "The slab has 5 atomic layers, and was built at the bulk's r²SCAN+rVV10 lattice constants. Its lowest layer is held, as is the underside's ending of H. The top's reconstruction and cover were chosen, and weren't tested against others. For this record DFT relaxed all but the 24 held atoms of the slab's 73 (Ga₃₀ZnAs₃₀H₁₂), in a periodic cell of 11.98 by 11.30 Å at 90° (1.35 nm²) that is 25 Å high.", "dft": "Plane-wave PAW DFT in our DFT code, with a cutoff of 510 eV (around which the plane waves fade out), a 2×2 mesh of k-points shifted from Γ by 0.5 and 0.5 of a step, Gaussian smearing of 0.02 eV and a dipole correction. Structures were converged on r²SCAN+rVV10's own forces, to 0.03 eV/Å unless a doubt says otherwise, by our optimiser, in which a learned potential only chooses the next point. Each energy is then a single point with a search for lower electronic states, magnetic ones included. The values in HSE06-D3(BJ), rev-vdW-DF2, RPBE and ωB97M-V are such single points on r²SCAN+rVV10's structures, and not those methods' own minima or saddles. RPBE has no dispersion term, so can put a state that dispersion binds, as it does a large adsorbed molecule, far too high.", "search": "Paths were searched with the potential PET-MAD (PET-MAD-S 1.6, learned from r²SCAN without spin), with D3(BJ) added. It relaxed 32 chains of images to 4 given ends, and found 31 paths, repeats included. 4 of the lowest paths were then tried in DFT. The record gives one that runs downhill from the gas if there is one, and otherwise the lowest, preferring those without side reactions. Each saddle has a negative curvature in DFT, and was followed down on both sides. A lower path, or another reaction altogether, may exist.", "zero_point_terms": "They are harmonic, from the vibrations of 6 atoms at and around the reacting bonds, with all the others held. Each is for r²SCAN+rVV10's own states, and needn't suit a method whose value is between others.", "warnings": "The optimiser's points go through the program's interface for dynamics, which can warn of a trajectory's energy whenever the search jumps to an unrelated structure. A real change of electronic state at a given structure shows against its single point, and is then listed as a doubt."}, "known_errors": ["This sort of step hasn't been checked against measurements. Where 17 of our saddles' energies from the gas were set against experiments, mostly for small molecules on silicon and metals, r²SCAN+rVV10 was off by 0.38 eV on average (70% of their mean size), and too low in 16. On the same structures the error was 0.30 eV (55%) in rev-vdW-DF2, 0.28 eV (51%) in RPBE.", "In 94 random steps of this kind, a second search with two to four times the tries found a path more than 0.1 eV lower, or one with no barrier, in 6, where barriers averaged 1.0 eV. Six slower ones hadn't ended, and neither search can find a mechanism that wasn't among its routes.", "On our structures, mostly of non-metals, VASP's single points repeated 133 of r²SCAN+rVV10's barriers to 0.008 eV on average (1% of their mean size), and 159 reaction energies to 0.012 eV (1%). A finer k-mesh moved such values by under 0.01 eV on average (under 1%), and by 0.17 eV at most.", "Energies are electronic ones, extrapolated to no smearing, with no zero-point, thermal or entropy terms and no spin–orbit coupling. They hold for this slab and coverage, and the slab's size wasn't varied for this case."], "reacting_bonds": {"site_and_mechanism": "the Zn adatom takes a top Ga atom's place, and pushes it out onto the surface"}, "outcome": "One saddle was found on the path.", "values": [{"quantity": "barrier", "definition": "The energy of the saddle less that of the surface before the step.", "eV": {"r²SCAN+rVV10": 1.12, "HSE06-D3(BJ)": 1.17, "rev-vdW-DF2": 1.06, "RPBE": 1.09, "ωB97M-V": 1.13}, "agreement": "The slab's 4 methods with dispersion span 0.11 eV, or 10% of r²SCAN+rVV10's value.", "zero_point_term_to_add_eV": {"r²SCAN+rVV10": -0.01}}, {"quantity": "reverse barrier", "definition": "The energy of the saddle less that of the path's end.", "eV": {"r²SCAN+rVV10": 0.97, "HSE06-D3(BJ)": 1.02, "rev-vdW-DF2": 0.97, "RPBE": 0.94, "ωB97M-V": 1.08}, "agreement": "The slab's 4 methods with dispersion span 0.11 eV, or 11% of r²SCAN+rVV10's value.", "zero_point_term_to_add_eV": {"r²SCAN+rVV10": 0.0}}, {"quantity": "reaction energy", "definition": "The energy of the path's end less that of the surface before the step. It's negative where the step releases energy. The product is the minimum in which this path ends, and may not be the lowest.", "eV": {"r²SCAN+rVV10": 0.15, "HSE06-D3(BJ)": 0.15, "rev-vdW-DF2": 0.08, "RPBE": 0.15, "ωB97M-V": 0.05}, "agreement": "The slab's 4 methods with dispersion agree on the sign, and span 0.10 eV, or 67% of r²SCAN+rVV10's value. RPBE, without dispersion, has the same sign as r²SCAN+rVV10.", "zero_point_term_to_add_eV": {"r²SCAN+rVV10": -0.01}}, {"quantity": "reaction energy to the lowest product found", "definition": "The same equation's energy, to the lowest product found, which DFT relaxed from a like state that this or another case had reached on the same face. This case's series take this value. In it Ga5 is bonded to As2, Ga10, As1 and As22; Zn73 is bonded to As3, As17 and As2.", "eV": {"r²SCAN+rVV10": -0.25, "HSE06-D3(BJ)": -0.24, "rev-vdW-DF2": -0.2, "RPBE": -0.18, "ωB97M-V": -0.23}, "agreement": "The slab's 4 methods with dispersion agree on the sign, and span 0.05 eV, or 20% of r²SCAN+rVV10's value. RPBE, without dispersion, has the same sign as r²SCAN+rVV10."}], "rate_constants": {"about": "log₁₀ of rates in s⁻¹ over one saddle at one site, by harmonic transition-state theory. Each takes its method's energies, and r²SCAN+rVV10's quantum vibrations of the atoms that the zero-point terms cover, with those under 50 cm⁻¹ raised to that. The spread is that of the methods with dispersion. It isn't the whole error, since tunnelling, other paths, anharmonic motion and the other atoms' entropy are left out. None is given where a barrier is too low for the theory, or from a molecule that the method binds by under 3kT. They haven't been checked against measurements, and aren't rates of growth or etching.", "tables": [{"of": "From the surface before the step over the saddle.", "rates": [{"celsius": 400, "log10_per_second": {"r²SCAN+rVV10": 4.5, "HSE06-D3(BJ)": 4.1, "rev-vdW-DF2": 5.0, "RPBE": 4.7, "ωB97M-V": 4.4}, "spread_in_decades": 0.9}, {"celsius": 550, "log10_per_second": {"r²SCAN+rVV10": 6.0, "HSE06-D3(BJ)": 5.7, "rev-vdW-DF2": 6.4, "RPBE": 6.2, "ωB97M-V": 6.0}, "spread_in_decades": 0.7}, {"celsius": 700, "log10_per_second": {"r²SCAN+rVV10": 7.1, "HSE06-D3(BJ)": 6.8, "rev-vdW-DF2": 7.4, "RPBE": 7.2, "ωB97M-V": 7.0}, "spread_in_decades": 0.6}]}, {"of": "Backwards from the path's end over the saddle.", "rates": [{"celsius": 400, "log10_per_second": {"r²SCAN+rVV10": 5.1, "HSE06-D3(BJ)": 4.7, "rev-vdW-DF2": 5.1, "RPBE": 5.4, "ωB97M-V": 4.3}, "spread_in_decades": 0.8}, {"celsius": 550, "log10_per_second": {"r²SCAN+rVV10": 6.4, "HSE06-D3(BJ)": 6.1, "rev-vdW-DF2": 6.4, "RPBE": 6.6, "ωB97M-V": 5.8}, "spread_in_decades": 0.6}, {"celsius": 700, "log10_per_second": {"r²SCAN+rVV10": 7.3, "HSE06-D3(BJ)": 7.1, "rev-vdW-DF2": 7.3, "RPBE": 7.5, "ωB97M-V": 6.8}, "spread_in_decades": 0.5}]}]}, "states": {"about": "All of these are r²SCAN+rVV10's, unless a key names another method. An atom's number is its place in the cell, and a bonded neighbour is any atom within about 1.3 times the sum of the covalent radii, which at a saddle can be a mere contact. Energies count from the surface before the step, with any arriving gas far away. An imaginary wavenumber is from DFT's curvature along a direction that the optimiser's model gave, so its size is a lower limit. A slab's gap and edges are those of the whole thin slab at its k-points, surface states and underside included, so they aren't the material's own. Those points omit Γ, so they can overstate even the slab's gap, and serve only to compare states. The dipole is the whole cell's, and is positive where its positive end is on top.", "in_order": [{"state": "the surface before the step", "is": "a minimum", "energy_eV": 0.0, "bonded_neighbours_Å": {"Zn73": "Ga6 2.45, As9 2.58", "Ga6": "Zn73 2.45, As1 2.47, As3 2.47, As18 2.48"}, "bader_charges_e": {"Zn73": 0.25, "Ga6": 0.56}, "gap_eV": {"r²SCAN+rVV10": 1.65, "HSE06-D3(BJ)": 1.98}, "band_edges_from_the_vacuum_eV": {"r²SCAN+rVV10": {"highest_filled": -5.25, "lowest_empty": -3.6}, "HSE06-D3(BJ)": {"highest_filled": -5.35, "lowest_empty": -3.37}}, "dipole_e_Å": 0.0}, {"state": "the path's start", "is": "a minimum", "energy_eV": 0.0}, {"state": "the saddle", "is": "a saddle", "energy_eV": 1.12, "imaginary_wavenumber_per_cm": 41, "bonded_neighbours_Å": {"Zn73": "Ga6 2.40, As3 2.45, As18 2.45", "Ga6": "Zn73 2.40, As1 2.45"}, "bader_charges_e": {"Zn73": 0.47, "Ga6": 0.36}, "gap_eV": {"r²SCAN+rVV10": 1.51, "HSE06-D3(BJ)": 1.87}, "dipole_e_Å": -0.07, "other_bonds_since_the_reactants": "As3–Zn73 and As18–Zn73 formed, and As3–Ga6 and Ga6–As18 parted"}, {"state": "the path's end", "is": "a minimum", "energy_eV": 0.15, "bonded_neighbours_Å": {"Zn73": "As3 2.41, As1 2.41, As18 2.47", "Ga6": "As9 2.89, As7 2.90, As18 2.98"}, "bader_charges_e": {"Zn73": 0.46, "Ga6": 0.48}, "gap_eV": {"r²SCAN+rVV10": 1.61, "HSE06-D3(BJ)": 1.99}, "dipole_e_Å": 0.0, "other_bonds_since_the_reactants": "As1–Zn73, As3–Zn73, Ga6–As7, Ga6–As9 and As18–Zn73 formed, and As1–Ga6, As3–Ga6 and As9–Zn73 parted"}]}, "structures": {"about": "Positions in Å of the reacting groups and the atoms that hold them, with the vacuum along +z. The slab is periodic in its plane, so two bonded atoms may be printed a cell apart. The minima and saddles are r²SCAN+rVV10's.", "the path's start": "As1 11.93 1.23 15.56; As3 7.99 1.17 15.52; Ga6 9.94 2.66 15.24; As7 11.98 6.77 15.47; As9 8.06 6.85 15.38; As18 9.99 4.09 13.21; Zn73 9.32 4.79 16.27", "the saddle": "As1 12.16 1.01 15.59; As3 7.97 1.33 15.59; Ga6 10.78 2.98 16.05; As7 12.02 6.75 15.50; As9 8.02 6.61 15.37; As18 10.01 4.15 13.20; Zn73 8.65 3.64 15.18", "the path's end": "As1 12.00 1.14 15.55; As3 7.97 1.14 15.55; Ga6 9.98 4.81 16.16; As7 11.92 6.82 15.40; As9 8.04 6.82 15.40; As18 9.98 4.13 13.27; Zn73 9.98 2.32 14.94"}, "run_times": ["relaxations with the learned potential PET-MAD and D3(BJ), 6 runs (73 atoms): 30 to 68 s each on 8 vCPUs (AMD EPYC).", "r²SCAN+rVV10 relaxation in our DFT code, with the learned potential PET-MAD choosing the steps, 6 runs (73 atoms): 57 to 113 s each on 16 vCPUs (AMD EPYC, Intel Xeon).", "r²SCAN+rVV10 single point in our DFT code, with a search for lower electronic states, 14 runs (73 atoms): 104 to 213 s each on 16 vCPUs (AMD EPYC, Intel Xeon).", "search for the step's paths with the learned potential PET-MAD and D3(BJ), 2 runs (73 atoms): 1,869 to 1,922 s each on 16 vCPUs (AMD EPYC, Intel Xeon).", "r²SCAN+rVV10 search for saddles and their ends in our DFT code, with the learned potential PET-MAD choosing the steps, 2 runs (73 atoms): 1,570 to 2,140 s each on 16 vCPUs (AMD EPYC).", "rev-vdW-DF2 single point in our DFT code, with a search for lower electronic states, 2 runs (73 atoms): 107 to 108 s each on 16 vCPUs (AMD EPYC).", "RPBE single point in our DFT code, with a search for lower electronic states, 2 runs (73 atoms): 56 to 100 s each on 16 vCPUs (AMD EPYC).", "HSE06-D3(BJ) single point in our DFT code, with a search for lower electronic states (73 atoms): 29 s on one H100.", "ωB97M-V single point in our DFT code, with a search for lower electronic states (73 atoms): 58 s on one H100.", "HSE06-D3(BJ) single point in our DFT code, with a search for lower electronic states (73 atoms): 23 s on one H200.", "ωB97M-V single point in our DFT code, with a search for lower electronic states (73 atoms): 54 s on one H200.", "rev-vdW-DF2 single points on 2 structures in our DFT code, with a search for lower electronic states (73 atoms): 240 s on 16 vCPUs (AMD EPYC).", "RPBE single points on 2 structures in our DFT code, with a search for lower electronic states (73 atoms): 192 s on 16 vCPUs (AMD EPYC).", "HSE06-D3(BJ) single points on 2 structures in our DFT code, with a search for lower electronic states (73 atoms): 41 s on one H200.", "ωB97M-V single points on 2 structures in our DFT code, with a search for lower electronic states (73 atoms): 117 s on one H200.", "r²SCAN+rVV10 force constants by finite differences in our DFT code, 6 runs (73 atoms): 439 to 1,098 s each on 16 vCPUs (AMD EPYC, Intel Xeon).", "rev-vdW-DF2 single points on 3 structures in our DFT code, with a search for lower electronic states (73 atoms): 275 s on 16 vCPUs (Intel Xeon).", "RPBE single points on 3 structures in our DFT code, with a search for lower electronic states (73 atoms): 247 s on 16 vCPUs (AMD EPYC).", "HSE06-D3(BJ) single points on 3 structures in our DFT code, with a search for lower electronic states (73 atoms): 79 s on one H100.", "ωB97M-V single points on 3 structures in our DFT code, with a search for lower electronic states (73 atoms): 181 s on one H100."]}